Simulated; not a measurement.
{"material": "amorphous Tb₀.₆In₀.₄O₁.₅ on monolayer WSe₂", "family": "amorphous insulators on monolayer channels", "design": {"channel": "WSe2", "host": "Tb", "guest": "In", "share": 0.4, "nitrogen": 0}, "what": "one cell of amorphous Tb₀.₆In₀.₄O₁.₅", "formula": "In16Tb24O60", "method": "Quenched from the melt with the learned potential PET-MAD, which also gave the vibrations, and relaxed with its cell in r²SCAN (our DFT code). The gap with vibrations is from one snapshot, so its difference from the gap at rest is noisy. A gap is at Γ. It passes over one filled level for every 20 anions, and up to as many empty ones that are spread over fewer than ten atoms. The optical permittivity is from r²SCAN in VASP.", "check_against_measurements": {"summary": "This method failed its check, against 20 barriers for holes by photoemission on MoS₂ and WS₂ of one or more layers. A change of insulator was 1.31 eV off (root mean square), where 0.5 was allowed and predicting no change gives 1.28. The values were 1.0 eV off, and the worst, one each of TiO₂ and ZnO, 2.5 eV. Three changes of channel on silica were 0.95 eV off, against 0.57. Six conduction edges by internal photoemission were from 0.4 eV too low to 1.4 eV too high. These figures are from before hydrogen was tethered to the anions in the melt. The channel's gap, which the barrier for electrons subtracts, is unchecked, as are the density, the permittivity and the bonds.", "properties": {}}, "known_limit": "Where our DFT code holds a lanthanide's 4f shell in the core, it uses pslibrary's PAW files with an added f projector. That projector was set by agreement with VASP, so a repeat in VASP isn't wholly independent.", "caveats": ["The learned potential treated Tb as Y. DFT has Tb with its 4f shell in the core, so the edges leave out any 4f levels.", "By our own rule, a cell is partly crystallised if its cations' strongest Bragg peak is over half a perfect crystal's. Glassy ones have 0.15 to 0.4 of it, and some lie between.", "The hybrid's gaps of these glasses can miss those of real films by about 2 eV either way. Silica's is 9.9 eV against a measured 8.9 (Afanas'ev and Stesmans, 2000)."], "quench_ps": 13.8, "partly_crystallised": false, "density_g_cm3": 7.229, "optical_permittivity_zz": 3.908, "gap_ev": {"r2scan": 2.823, "hse06": 3.804, "dielectric_dependent_pbe0": 4.591, "dielectric_dependent_pbe0_with_vibrations": 4.422}, "cations": {"In": {"anions_around": 5.188, "median_bond_angstrom": 2.148}, "Tb": {"anions_around": 6.0, "median_bond_angstrom": 2.291}}, "largest_force_left_ev_angstrom": 0.039, "structure_from_learned_potential": {"lattice_angstrom": [[11.469, 0.0, 0.0], [0.0, 11.469, 0.0], [0.0, 0.0, 11.469]], "sites_fractional": [["Tb", 0.9627, 0.4799, 0.5329], ["Tb", 0.7847, 0.9619, 0.2981], ["O", 0.5153, 0.2983, 0.1422], ["In", 0.3717, 0.0498, 0.0181], ["In", 0.6612, 0.5389, 0.8517], ["O", 0.4536, 0.8528, 0.008], ["Tb", 0.2479, 0.0794, 0.4941], ["In", 0.6726, 0.7164, 0.311], ["O", 0.7925, 0.3963, 0.4926], ["O", 0.6516, 0.7296, 0.1111], ["Tb", 0.9778, 0.3948, 0.2077], ["O", 0.9746, 0.8526, 0.9678], ["Tb", 0.1113, 0.2172, 0.9684], ["In", 0.9834, 0.9098, 0.5285], ["O", 0.8404, 0.7865, 0.2445], ["O", 0.01, 0.1004, 0.0826], ["O", 0.2708, 0.5091, 0.7765], ["Tb", 0.8557, 0.7084, 0.0559], ["O", 0.2477, 0.9348, 0.1854], ["O", 0.2703, 0.6913, 0.9917], ["In", 0.9521, 0.1604, 0.6746], ["Tb", 0.1923, 0.6536, 0.6168], ["Tb", 0.4658, 0.6424, 0.0651], ["O", 0.0219, 0.6173, 0.9496], ["O", 0.3021, 0.2443, 0.5945], ["O", 0.8076, 0.6545, 0.8663], ["O", 0.6065, 0.901, 0.6252], ["O", 0.6166, 0.8909, 0.3329], ["Tb", 0.4422, 0.909, 0.2451], ["O", 0.4521, 0.4784, 0.5347], ["Tb", 0.3523, 0.7877, 0.8518], ["O", 0.0027, 0.5888, 0.6945], ["In", 0.953, 0.6726, 0.3317], ["O", 0.1343, 0.3748, 0.1002], ["In", 0.3972, 0.1574, 0.7348], ["Tb", 0.1977, 0.8154, 0.341], ["Tb", 0.1248, 0.1064, 0.2372], ["Tb", 0.659, 0.0605, 0.5446], ["O", 0.3287, 0.4625, 0.3134], ["In", 0.4187, 0.6026, 0.3747], ["O", 0.551, 0.6976, 0.4588], ["O", 0.7829, 0.4053, 0.805], ["Tb", 0.1928, 0.5163, 0.9614], ["Tb", 0.177, 0.3528, 0.7054], ["In", 0.6251, 0.899, 0.0324], ["Tb", 0.7213, 0.7912, 0.7301], ["O", 0.4971, 0.6467, 0.8719], ["O", 0.4566, 0.1737, 0.908], ["O", 0.9952, 0.2334, 0.3128], ["O", 0.638, 0.6097, 0.681], ["O", 0.0097, 0.3152, 0.6158], ["O", 0.3614, 0.4617, 0.0387], ["O", 0.2949, 0.7087, 0.464], ["O", 0.2612, 0.2159, 0.3482], ["O", 0.1081, 0.9813, 0.3863], ["O", 0.5203, 0.0379, 0.1256], ["O", 0.3292, 0.9946, 0.6652], ["Tb", 0.4442, 0.8292, 0.5477], ["In", 0.3055, 0.3717, 0.4648], ["O", 0.0802, 0.049, 0.605], ["O", 0.3604, 0.9439, 0.4147], ["Tb", 0.8695, 0.0285, 0.9609], ["O", 0.9996, 0.1025, 0.8377], ["O", 0.6861, 0.1288, 0.3479], ["O", 0.0559, 0.7508, 0.4761], ["O", 0.0105, 0.5038, 0.353], ["Tb", 0.3205, 0.3293, 0.1831], ["Tb", 0.161, 0.9964, 0.7721], ["O", 0.856, 0.5411, 0.145], ["O", 0.1591, 0.798, 0.7571], ["O", 0.1745, 0.4724, 0.5494], ["O", 0.0792, 0.7376, 0.2097], ["O", 0.7588, 0.004, 0.1179], ["O", 0.5588, 0.1734, 0.6625], ["O", 0.7805, 0.1674, 0.6473], ["O", 0.5999, 0.5428, 0.3005], ["O", 0.0715, 0.3795, 0.8673], ["O", 0.8987, 0.8491, 0.6857], ["In", 0.9901, 0.7457, 0.8088], ["Tb", 0.1488, 0.8258, 0.0571], ["O", 0.4018, 0.7235, 0.2341], ["O", 0.7876, 0.3118, 0.2179], ["O", 0.2513, 0.9466, 0.9301], ["O", 0.5388, 0.3948, 0.7993], ["In", 0.6794, 0.2492, 0.7845], ["O", 0.2555, 0.1693, 0.0913], ["In", 0.9322, 0.4937, 0.8389], ["In", 0.4876, 0.3493, 0.9683], ["Tb", 0.8323, 0.2371, 0.4032], ["In", 0.4463, 0.5441, 0.7129], ["O", 0.7317, 0.8953, 0.8904], ["O", 0.373, 0.7123, 0.6781], ["O", 0.2248, 0.1858, 0.8112], ["O", 0.6077, 0.4923, 0.0215], ["In", 0.6935, 0.4585, 0.1744], ["O", 0.8492, 0.0171, 0.4716], ["O", 0.8006, 0.6446, 0.4402], ["Tb", 0.6611, 0.1763, 0.1397], ["Tb", 0.6559, 0.5302, 0.5064], ["O", 0.729, 0.1792, 0.9473]]}, "structure_after_r2scan": {"lattice_angstrom": [[11.435, 0.03, 0.03], [0.03, 11.428, -0.172], [0.03, -0.172, 11.624]], "sites_fractional": [["Tb", 0.9615, 0.4812, 0.5333], ["Tb", 0.7842, 0.9624, 0.2962], ["O", 0.5168, 0.3031, 0.1412], ["In", 0.3781, 0.0507, 0.0142], ["In", 0.6621, 0.5396, 0.8511], ["O", 0.4533, 0.8518, 0.0111], ["Tb", 0.244, 0.0808, 0.4922], ["In", 0.6714, 0.716, 0.3162], ["O", 0.7921, 0.3925, 0.497], ["O", 0.652, 0.7316, 0.1122], ["Tb", 0.9792, 0.3925, 0.2047], ["O", 0.9696, 0.8547, 0.9662], ["Tb", 0.1157, 0.216, 0.9683], ["In", 0.9804, 0.9114, 0.5273], ["O", 0.8369, 0.7811, 0.2508], ["O", 0.0123, 0.1007, 0.0794], ["O", 0.2706, 0.5131, 0.7766], ["Tb", 0.8602, 0.7067, 0.0608], ["O", 0.2446, 0.9323, 0.1858], ["O", 0.271, 0.6923, 0.9938], ["In", 0.953, 0.1633, 0.6797], ["Tb", 0.1938, 0.6543, 0.6159], ["Tb", 0.4669, 0.6439, 0.0653], ["O", 0.0232, 0.6211, 0.9516], ["O", 0.3034, 0.2459, 0.5938], ["O", 0.8077, 0.6567, 0.8695], ["O", 0.6087, 0.9014, 0.6217], ["O", 0.6154, 0.8929, 0.3361], ["Tb", 0.4417, 0.9107, 0.244], ["O", 0.4516, 0.4771, 0.534], ["Tb", 0.3522, 0.7838, 0.8539], ["O", 0.0016, 0.5869, 0.6977], ["In", 0.9521, 0.6704, 0.3335], ["O", 0.1391, 0.3756, 0.0976], ["In", 0.397, 0.1594, 0.7323], ["Tb", 0.1971, 0.8122, 0.3366], ["Tb", 0.1287, 0.1036, 0.2343], ["Tb", 0.6612, 0.0613, 0.5455], ["O", 0.3252, 0.4633, 0.3177], ["In", 0.4182, 0.6043, 0.3734], ["O", 0.5503, 0.6979, 0.4598], ["O", 0.7842, 0.402, 0.8115], ["Tb", 0.1934, 0.5163, 0.9619], ["Tb", 0.1755, 0.355, 0.7044], ["In", 0.6271, 0.896, 0.0317], ["Tb", 0.7198, 0.7922, 0.7274], ["O", 0.498, 0.6462, 0.8717], ["O", 0.4578, 0.174, 0.905], ["O", 0.9988, 0.2338, 0.308], ["O", 0.6402, 0.6058, 0.6811], ["O", 0.0082, 0.3141, 0.6136], ["O", 0.3633, 0.4637, 0.0403], ["O", 0.2935, 0.711, 0.4647], ["O", 0.2635, 0.2156, 0.3474], ["O", 0.1053, 0.9804, 0.3842], ["O", 0.5202, 0.0396, 0.1265], ["O", 0.3293, 0.9943, 0.66], ["Tb", 0.4407, 0.8344, 0.5489], ["In", 0.3063, 0.3706, 0.4648], ["O", 0.0793, 0.048, 0.6055], ["O", 0.3575, 0.9441, 0.4125], ["Tb", 0.8675, 0.0312, 0.9568], ["O", 0.0026, 0.103, 0.8379], ["O", 0.6856, 0.1306, 0.3448], ["O", 0.0542, 0.7507, 0.4741], ["O", 0.009, 0.5014, 0.3526], ["Tb", 0.3221, 0.3319, 0.182], ["Tb", 0.1627, 0.9947, 0.7695], ["O", 0.8576, 0.5371, 0.1414], ["O", 0.1588, 0.7955, 0.7616], ["O", 0.1723, 0.4713, 0.5492], ["O", 0.0716, 0.7372, 0.2044], ["O", 0.7614, 0.0005, 0.1166], ["O", 0.5593, 0.1754, 0.6636], ["O", 0.7802, 0.1514, 0.6674], ["O", 0.5988, 0.5434, 0.2971], ["O", 0.0706, 0.3783, 0.8678], ["O", 0.8994, 0.8484, 0.6839], ["In", 0.987, 0.7467, 0.8094], ["Tb", 0.1452, 0.8282, 0.0543], ["O", 0.3968, 0.7237, 0.2361], ["O", 0.7882, 0.3139, 0.2215], ["O", 0.2529, 0.9494, 0.9292], ["O", 0.5384, 0.3943, 0.8008], ["In", 0.6779, 0.2466, 0.7915], ["O", 0.2589, 0.1669, 0.0918], ["In", 0.9324, 0.4947, 0.8417], ["In", 0.4914, 0.3501, 0.9688], ["Tb", 0.8359, 0.2368, 0.3988], ["In", 0.4477, 0.5421, 0.7115], ["O", 0.7232, 0.903, 0.8836], ["O", 0.3758, 0.712, 0.6766], ["O", 0.227, 0.1876, 0.8082], ["O", 0.6101, 0.4931, 0.0195], ["In", 0.6937, 0.458, 0.1701], ["O", 0.8501, 0.0228, 0.4695], ["O", 0.8006, 0.6391, 0.4412], ["Tb", 0.6614, 0.1767, 0.1433], ["Tb", 0.6532, 0.5269, 0.5048], ["O", 0.7259, 0.1836, 0.9542]]}, "run_times": ["r²SCAN and HSE06 on the channel in our DFT code, 2 runs (3 to 12 atoms): 24 to 45 s each on 16 vCPUs (AMD EPYC, Intel Xeon).", "melt, quench and vibrations of the glass with PET-MAD, 6 runs (100 atoms): 1,605 to 2,419 s each on 4 vCPUs (AMD EPYC).", "r²SCAN relaxation of the glass in our DFT code, 6 runs (100 atoms): 94 to 527 s each on 16 vCPUs (AMD EPYC).", "levels of the glass in our DFT code, once with HSE06 and twice with dielectric-dependent PBE0, 6 runs (100 atoms): 306 to 399 s each on 16 vCPUs (AMD EPYC, Intel Xeon).", "melt and quench of the film with PET-MAD, 16 runs (137 atoms): 2,059 to 2,475 s each on 4 vCPUs (AMD EPYC).", "relaxation of the sheet on the film with PET-MAD and D3, 16 runs (173 atoms): 570 to 3,611 s each on 4 vCPUs (AMD EPYC).", "r²SCAN+rVV10 relaxation of the stack in our DFT code, 16 runs (173 atoms): 100 to 329 s each on 16 vCPUs (AMD EPYC, Intel Xeon)."]}